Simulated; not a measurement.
{"formula": "Au3In2Ga", "space_group": "C2/c", "property": "plasma frequency and Fermi velocity", "method": {"name": "r²SCAN", "program": "The DFT code and BoltzTraP2 26.3.1", "known_error": "In our tests on 28 metals, its plasma frequencies missed the measured ones by 13% in the median and were mostly too high, most of all in the magnets Fe and FeSn, at 1.7 and 2.6 times the measured."}, "notes": ["BoltzTraP2 interpolated the bands from 5314 irreducible k-points. The sums over the Fermi surface are at 300 K, without spin–orbit coupling. The plasma frequency is Drude's, unscreened. All electrons are taken to have one mean free path λ, which isn't calculated. Correlations that make electrons heavier are left out."], "values": {"plasma_frequency_eV": 7.06, "rms_fermi_velocity_1e5_m_per_s": 10.3, "resistivity_times_mean_free_path_1e-16_ohm_m2": 10.9, "lowest_plasma_frequency_eV": 6.89, "highest_plasma_frequency_eV": 7.36, "resistivity_times_mean_free_path_along_best_axis_1e-16_ohm_m2": 10.3, "resistivity_times_mean_free_path_along_worst_axis_1e-16_ohm_m2": 11.5}, "structure": {"cell": {"a": 6.557, "b": 12.377, "c": 6.763, "beta": 113.18}, "sites": [["Au", "4c", 0.25, 0.25, 0], ["Au", "8f", 0.1869, 0.0776, 0.4596], ["In", "4e", 0, 0.283, 0.25], ["In", "4e", 0, 0.5696, 0.25], ["Ga", "4e", 0, 0.8972, 0.25]], "relaxed_in": "r²SCAN", "starting_structure": "a calculated one from the Alexandria database"}, "ground_state": {"method": "r²SCAN", "program": "dft", "energy_above_hull_meV_per_atom": 60, "magnetic_order": "none"}, "notes_on_the_results": {"notes": ["The plasma frequency is 7.36 eV at 2° from c, 6.90 along b and 6.89 at 2° from the normal to the bc plane, with a root mean square of 7.06. On their own k-mesh, these sums have 0.38 states per eV and atom at the Fermi level.", "The resistivity times λ is 10.3 × 10⁻¹⁶ Ω m² at 6° from the normal to the ab plane, 11.1 along b and 11.5 at 6° from a, with a harmonic mean of 10.9.", "The remaining notes are on the crystal's structure and ground state.", "Another structure of this formula, one from Alexandria in space group Cmcm, lies 50 meV per atom below the crystal."]}, "run_times": {"this_property": ["r²SCAN single point with band energies, 15 runs (12 atoms, 192 k-points): from 27 s (bands at 100 k-points) to 98 s (bands at 885 k-points) on 16 vCPUs (Intel Xeon), summing to 14 min.", "BoltzTraP2, band interpolation and Boltzmann transport, 4 runs (12 atoms, 6 bands): from 11 s (100 irreducible k-points) to 24 s (1,957 irreducible k-points) on 4 vCPUs (AMD EPYC), summing to 64 s.", "BoltzTraP2, band interpolation and Boltzmann transport (12 atoms, 6 bands, 5,314 irreducible k-points): 1.7 min on 32 vCPUs (Intel Xeon).", "Together these used 4.7 vCPU-hours."]}}